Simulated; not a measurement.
{"material": "CsGa7", "space_group": "R-3m (166)", "method": "Plane-wave PAW DFT in our DFT code, on a perfect, fully ordered crystal, which may really be disordered, or stable only at another pressure or temperature. The main method, r²SCAN, relaxed it at 0 K within its space group, and searched its primitive cell for a lower electronic or magnetic state. Its Fermi surface is in r²SCAN, PBEsol, LAK (the meta-GGA of Lebeda, Aschebrock and Kümmel), HSE06 and r²SCAN with spin–orbit coupling, all from that structure and any moments, with no further search. Spin–orbit coupling is left out unless it's named. The interpolated bands were cut into sheets at a row of energies, for a thermal mean at 295 K, and Chambers's formula was summed over the electrons' semiclassical orbits on them, without magnetic breakdown. Except in any section on phonons, the scattering isn't calculated. Every state is assumed to have either the same mean free path λ or the same relaxation time, whose size then cancels from the weak-field Hall coefficient.", "definitions": "The Hall tensor R is that of E = (R B) × J, and is negative for electrons. Its mean is a third of its trace. The Hall density is 1/|eR|, from that mean, and counts the carriers only for a single round pocket. ρλ is the resistivity times an equal path, and its mean is that of the mean conductivity. The Hall mobility is the size of the mean R over the mean resistivity, so in an anisotropic metal it mixes directions. It's left out where the anisotropy is extreme, or puts it above the mobility for every choice of axes. The ballistic conductance is per area of the named plane. x lies along a, y in the plane of a and b, and z at right angles to both.", "tests": "Our tests, as shares of a Hall tensor's largest component (or of 0.5e-10 m³/C, if that is more), for assumed scattering: in the main method, finer meshes and sheets moved about 4,000 metals' tensors at 0 K by a median 0.3%, about one in 100 by over 10%, and the worst by 56%. Our own sum over the triangles stands in for the orbits where the usual sheets failed, where ρλ differs over tenfold between directions, or where the tensors at 0 and 295 K lie very far apart. In PBEsol, VASP with BoltzTraP2 repeated 131 cells of up to 8 atoms within a median 2.5% for equal paths and 5% for equal times, though a tenth were over about 20% off, and the worst 73%. The finer settings moved the mean transverse magnetoresistance at 100 T nm by a median 0.3% of itself and up to 20%, where it's over 0.001%. HSE06's k-mesh is twice as coarse as the others', and neither it nor the phonons' meshes were tested.", "lab_check": "Our Hall coefficients missed their lab check, which was fixed beforehand for equal paths. In 15 nonmagnetic compounds at room temperature, two of them silicides and none an aluminide, the main method's differed from the measured ones by a median 59%, with one sign wrong, and 5 of 14 elements' signs were wrong too. For equal times the compounds' differed by 57%, with no sign wrong. With the phonons' own scattering they differed by 39%, with no sign wrong, in the 14 that gave a value. Most of the measurements are of films or were read off figures, and three doubtful ones were left out. Other studies of three of our worst misses, which we looked for only afterwards, differ from those used by up to tenfold and lie nearer to ours, so these figures may overstate our errors up to twofold.", "doubts": ["Some of these results are doubtful; see the notes after them."], "with_the_phonons'_scattering": "Its phonons weren't calculated, so its stability is unchecked too.", "Hall_coefficient_at_295_K_for_assumed_scattering_1e-10_m3_C": {"r²SCAN": {"equal_mean_free_paths": {"field along a": -75.9, "field along c": -14.0, "mean": -55.2}, "equal_relaxation_times": {"field along a": -43.4, "field along c": 22.2, "mean": -21.5}}, "PBEsol": {"equal_mean_free_paths": {"field along a": -58.0, "field along c": -11.7, "mean": -42.6}, "equal_relaxation_times": {"field along a": -35.5, "field along c": 14.6, "mean": -18.8}}, "LAK": {"equal_mean_free_paths": {"field along a": -87.4, "field along c": -17.9, "mean": -64.2}, "equal_relaxation_times": {"field along a": -47.5, "field along c": 32.0, "mean": -21.0}}, "HSE06": {"equal_mean_free_paths": {"field along a": -75.9, "field along c": -19.1, "mean": -57.0}, "equal_relaxation_times": {"field along a": -44.3, "field along c": 23.8, "mean": -21.6}}, "r²SCAN with spin–orbit coupling": {"equal_mean_free_paths": {"field along a": -76.6, "field along c": -14.3, "mean": -55.9}, "equal_relaxation_times": {"field along a": -43.5, "field along c": 22.3, "mean": -21.5}}}, "its_mean_for_equal_paths": {"sign": "All 5 methods with a value have it negative, though they share that assumption.", "range_across_methods_1e-10_m3_C": 21.6, "as_percent_of_their_mean_size": 39.0}, "from_that_mean": {"r²SCAN": {"sign": "as of electrons", "Hall_density_1e22_per_cm3": 0.113, "Hall_density_per_atom": 0.026, "Hall_mobility_for_each_nm_of_path_cm2_V_s": 11.2}, "PBEsol": {"sign": "as of electrons", "Hall_density_1e22_per_cm3": 0.146, "Hall_density_per_atom": 0.0337, "Hall_mobility_for_each_nm_of_path_cm2_V_s": 9.63}, "LAK": {"sign": "as of electrons", "Hall_density_1e22_per_cm3": 0.0972, "Hall_density_per_atom": 0.0224, "Hall_mobility_for_each_nm_of_path_cm2_V_s": 11.7}, "HSE06": {"sign": "as of electrons", "Hall_density_1e22_per_cm3": 0.11, "Hall_density_per_atom": 0.0252, "Hall_mobility_for_each_nm_of_path_cm2_V_s": 11.2}, "r²SCAN with spin–orbit coupling": {"sign": "as of electrons", "Hall_density_1e22_per_cm3": 0.112, "Hall_density_per_atom": 0.0257, "Hall_mobility_for_each_nm_of_path_cm2_V_s": 11.3}}, "by_band_in_r²SCAN_for_equal_paths": {"about": "The bands near the Fermi level, upwards in energy, but for those with next to no part. Two that a screw axis sticks together on a face of the zone count as one.", "bands": [{"percent_of_the_conductivity": 25.7, "part_of_the_mean_Hall_coefficient_1e-10_m3_C": 2.64}, {"percent_of_the_conductivity": 74.1, "part_of_the_mean_Hall_coefficient_1e-10_m3_C": -57.4}, {"percent_of_the_conductivity": 0.2, "part_of_the_mean_Hall_coefficient_1e-10_m3_C": -0.45}]}, "magnetoresistance": {"about": "The rise of the resistivity in a field, in % and to no finer than 0.001, for equal paths. It depends only on the field times the path. A mean is over fields and currents along x, y and z. These values have no lab check.", "transverse_mean": {"r²SCAN": {"100 T nm": 2.5, "1000 T nm": 83.0}, "PBEsol": {"100 T nm": 2.5, "1000 T nm": 72.0}, "LAK": {"100 T nm": 2.6, "1000 T nm": 90.0}, "HSE06": {"100 T nm": 2.5, "1000 T nm": 82.0}, "r²SCAN with spin–orbit coupling": {"100 T nm": 2.5, "1000 T nm": 82.0}}, "longitudinal_mean": {"r²SCAN": {"100 T nm": 1.1, "1000 T nm": 20.0}, "PBEsol": {"100 T nm": 1.1, "1000 T nm": 23.0}, "LAK": {"100 T nm": 1.3, "1000 T nm": 18.0}, "HSE06": {"100 T nm": 1.1, "1000 T nm": 18.0}, "r²SCAN with spin–orbit coupling": {"100 T nm": 1.1, "1000 T nm": 20.0}}, "in_r²SCAN_at_100_T_nm": {"field along x": {"current along x": 0.66, "current along y": 0.97, "current along z": 3.2}, "field along y": {"current along x": 1.0, "current along y": 0.58, "current along z": 3.1}, "field along z": {"current along x": 3.4, "current along y": 3.4, "current along z": 2.2}}}, "Fermi_surface": {"r²SCAN": {"rho_lambda_1e-16_ohm_m2": {"along a": 35.7, "along c": 202.0, "mean": 49.2}, "mean_speed_1e5_m_s": 6.39, "ballistic_conductance_1e15_S_m2": {"(0001)": 0.0571, "(10-10)": 0.184, "(11-20)": 0.185, "(10-11)": 0.181}}, "PBEsol": {"rho_lambda_1e-16_ohm_m2": {"along a": 32.5, "along c": 157.0, "mean": 44.2}, "mean_speed_1e5_m_s": 6.54, "ballistic_conductance_1e15_S_m2": {"(0001)": 0.0693, "(10-10)": 0.203, "(11-20)": 0.204, "(10-11)": 0.2}}, "LAK": {"rho_lambda_1e-16_ohm_m2": {"along a": 39.5, "along c": 246.0, "mean": 54.8}, "mean_speed_1e5_m_s": 6.04, "ballistic_conductance_1e15_S_m2": {"(0001)": 0.0489, "(10-10)": 0.166, "(11-20)": 0.167, "(10-11)": 0.163}}, "HSE06": {"rho_lambda_1e-16_ohm_m2": {"along a": 36.9, "along c": 199.0, "mean": 50.7}, "mean_speed_1e5_m_s": 6.65, "ballistic_conductance_1e15_S_m2": {"(0001)": 0.0575, "(10-10)": 0.179, "(11-20)": 0.179, "(10-11)": 0.175}}, "r²SCAN with spin–orbit coupling": {"rho_lambda_1e-16_ohm_m2": {"along a": 35.7, "along c": 202.0, "mean": 49.2}, "mean_speed_1e5_m_s": 6.38, "ballistic_conductance_1e15_S_m2": {"(0001)": 0.0571, "(10-10)": 0.184, "(11-20)": 0.185, "(10-11)": 0.181}}}, "at_0_K": {"Hall_coefficient_1e-10_m3_C": {"r²SCAN": {"equal_mean_free_paths": {"field along a": -75.8, "field along c": -13.7, "mean": -55.1}, "equal_relaxation_times": {"field along a": -44.9, "field along c": 19.7, "mean": -23.4}}, "PBEsol": {"equal_mean_free_paths": {"field along a": -56.4, "field along c": -7.89, "mean": -40.2}, "equal_relaxation_times": {"field along a": -35.3, "field along c": 13.9, "mean": -18.9}}, "LAK": {"equal_mean_free_paths": {"field along a": -88.2, "field along c": -17.4, "mean": -64.6}, "equal_relaxation_times": {"field along a": -50.3, "field along c": 28.0, "mean": -24.2}}, "HSE06": {"equal_mean_free_paths": {"field along a": -78.8, "field along c": -17.4, "mean": -58.4}, "equal_relaxation_times": {"field along a": -45.3, "field along c": 20.4, "mean": -23.4}}, "r²SCAN with spin–orbit coupling": {"equal_mean_free_paths": {"field along a": -75.9, "field along c": -13.8, "mean": -55.2}, "equal_relaxation_times": {"field along a": -45.0, "field along c": 19.7, "mean": -23.4}}}, "largest_change_of_a_component_with_finer_meshes_and_sheets_in_r²SCAN": {"equal_mean_free_paths": {"1e-10_m3_C": 0.24, "percent_of_the_largest_component": 0.3}, "equal_relaxation_times": {"1e-10_m3_C": 0.17, "percent_of_the_largest_component": 0.4}}}, "copper_calculated_likewise": {"Hall_coefficient_at_295_K_1e-10_m3_C": {"with_the_phonons'_scattering": {"r²SCAN": -0.399, "PBEsol": -0.389, "RPBE": -0.477}, "equal_mean_free_paths": {"r²SCAN": -0.357, "PBEsol": -0.358, "LAK": -0.35, "HSE06": -0.375}, "equal_relaxation_times": {"r²SCAN": -0.452, "PBEsol": -0.453, "LAK": -0.444, "HSE06": -0.472}}, "transverse_magnetoresistance_at_100_T_nm_percent": {"r²SCAN": 0.027, "PBEsol": 0.027, "LAK": 0.027, "HSE06": 0.028}}, "structure_in_r²SCAN": {"conventional_cell": {"lengths_A": [6.6402, 6.6402, 28.9052], "angles_deg": [90.0, 90.0, 120.0]}, "primitive_vectors_A": [[3.3201, 1.9169, 9.6351], [-3.3201, 1.9169, 9.6351], [0.0, -3.8337, 9.6351]], "fractional_sites": [["Cs", 0.1937, 0.1937, 0.1937], ["Cs", 0.8063, 0.8063, 0.8063], ["Ga", 0.4549, 0.4549, 0.4549], ["Ga", 0.5451, 0.5451, 0.5451], ["Ga", 0.8179, 0.419, 0.8179], ["Ga", 0.8179, 0.8179, 0.419], ["Ga", 0.419, 0.8179, 0.8179], ["Ga", 0.1821, 0.581, 0.1821], ["Ga", 0.581, 0.1821, 0.1821], ["Ga", 0.1821, 0.1821, 0.581], ["Ga", 0.2149, 0.796, 0.2149], ["Ga", 0.2149, 0.2149, 0.796], ["Ga", 0.796, 0.2149, 0.2149], ["Ga", 0.7851, 0.204, 0.7851], ["Ga", 0.204, 0.7851, 0.7851], ["Ga", 0.7851, 0.7851, 0.204]]}, "notes_on_the_results": {"doubts": ["For a field along at least one axis, the Hall coefficient's sign depends on the scattering.", "In r²SCAN its ρλ differs 5.7-fold between directions, so a polycrystal's Hall coefficient can lie far from this mean."]}, "run_times": ["r²SCAN relaxation of the crystal, with a search for lower electronic states, in our DFT code (16 atoms): 358 s on 32 vCPUs (Intel Xeon).", "r²SCAN Fermi sheets at 295 K, with their orbits in a magnetic field, in our DFT code (16 atoms): 113 s on 16 vCPUs (Intel Xeon).", "r²SCAN Fermi sheets at 0 K, with their orbits in a magnetic field, in our DFT code, 2 runs (16 atoms): 37 to 207 s each on 16 vCPUs (AMD EPYC, Intel Xeon).", "PBEsol Fermi sheets at 295 K, with their orbits in a magnetic field, in our DFT code (16 atoms): 187 s on 16 vCPUs (Intel Xeon).", "PBEsol Fermi sheets at 0 K, with their orbits in a magnetic field, in our DFT code (16 atoms): 28 s on 16 vCPUs (AMD EPYC).", "LAK Fermi sheets at 295 K, with their orbits in a magnetic field, in our DFT code (16 atoms): 221 s on 16 vCPUs (Intel Xeon).", "LAK Fermi sheets at 0 K, with their orbits in a magnetic field, in our DFT code (16 atoms): 83 s on 16 vCPUs (Intel Xeon).", "HSE06 Fermi sheets at 295 K, with their orbits in a magnetic field, in our DFT code (16 atoms): 251 s on 16 vCPUs (Intel Xeon).", "HSE06 Fermi sheets at 0 K, with their orbits in a magnetic field, in our DFT code (16 atoms): 300 s on 16 vCPUs (Intel Xeon).", "r²SCAN with spin–orbit coupling Fermi sheets at 295 K, with their orbits in a magnetic field, in our DFT code (16 atoms): 770 s on 16 vCPUs (Intel Xeon).", "r²SCAN with spin–orbit coupling Fermi sheets at 0 K, with their orbits in a magnetic field, in our DFT code (16 atoms): 466 s on 16 vCPUs (Intel Xeon)."]}